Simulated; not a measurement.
{"formula": "BaCrF5", "space_group": "C2/c", "property": "effective masses", "method": {"name": "r²SCAN+U without spin–orbit coupling or phonons, as the bare bands' conductivity masses, averaged over each edge's carriers at 300 K", "program": "The DFT code and BoltzTraP2 26.3.1"}, "notes": ["A carrier's mass is the harmonic mean over directions.", "The distance to the next band is the least at one k-point, among the states within 0.1 eV of the edge.", "The moments are held in their order, which a real crystal may have lost at 300 K. Another order, even of nearly the same energy, can halve or double a heavy mass.", "Values are capped at 50 mₑ. A heavier mass is only rough, and the interpolation's noise can make it far too light.", "These masses can depend strongly on the U, and with the same U two codes differed by a quarter in one of our tests. Real carriers in such a crystal may hop as small polarons, which are left out.", "Coordinates of k are in the reciprocal axes of the conventional cell.", "The remaining notes are on the crystal's structure and ground state.", "In our tests on five chlorides and bromides, the gap in r²SCAN with a U was up to 1.5 eV too narrow. We have tested no fluoride, whose gap may be several eV too narrow.", "r²SCAN+U can choose the wrong magnetic order, or give one to a crystal that really has none."], "caution": "Some of these results are doubtful; see the notes after them.", "structure": {"cell": {"a": 9.626, "b": 7.073, "c": 7.866, "beta": 113.99}, "sites": [["Ba", "4e", 0, 0.4516, 0.25], ["Cr", "4a", 0, 0, 0], ["F", "4e", 0, 0.0545, 0.25], ["F", "8f", 0.0226, 0.2662, 0.975], ["F", "8f", 0.2116, 0.0323, 0.6085]], "relaxed_in": "r²SCAN+U (U = 1 eV on Cr)", "starting_structure": "a calculated one from the Alexandria database"}, "values": {"electron_mass_mₑ": 2.1, "electron_masses_by_direction_mₑ": {"along c": 0.72, "along b": 38, "normal to the bc plane": "over 50"}, "electron_density_of_states_mass_mₑ": 7.5, "effective_density_of_conduction_states_at_300_K_per_cm3": 5.1e+20, "conduction_bottom_at": "zone-boundary point k = (1, 0, 0)", "distance_to_the_next_conduction_band_of_its_spin_eV": 1.0, "hole_mass_mₑ": 37, "hole_masses_by_direction_mₑ": {"along a": 20, "along b": 34, "normal to the ab plane": "over 50"}, "hole_density_of_states_mass_mₑ": 21, "effective_density_of_valence_states_at_300_K_per_cm3": 2.4e+21, "valence_top_at": "zone-boundary point k = (1, 0, −0.5)", "distance_to_the_next_valence_band_of_its_spin_eV": 0.13}, "ground_state": {"method": "r²SCAN+U", "program": "dft", "energy_above_hull_meV_per_atom": 95, "magnetic_order": "antiferromagnetic"}, "notes_on_the_results": {"notes": ["Electrons, whose edge lies at the zone-boundary point k = (1, 0, 0): 0.72 mₑ along c, 38.0 along b and 220 normal to the bc plane, with a harmonic mean of 2.11. Their density-of-states mass, with all bands and valleys, is 7.48 mₑ. At the edge's own wavevector, the next band of its spin lies 1.13 eV higher. Among the states within 0.1 eV of the edge, that vertical distance falls to about 1.00 eV.", "The valence band comes within 0.02 eV of its top at the zone-boundary point k = (1, 0, 0) too.", "Holes, whose edge lies at the zone-boundary point k = (1, 0, −0.5): 19.5 mₑ along a, 33.9 along b and 17000 normal to the ab plane, with a harmonic mean of 37.2. Their band comes within 0.02 eV of that edge at the zone-boundary point k = (1, 0, 0), where the gap counts as direct. Their density-of-states mass, with all bands and valleys, is 20.9 mₑ. At the edge's own wavevector, the next band of its spin lies 0.20 eV lower. Among the states within 0.1 eV of the edge, that vertical distance falls to about 0.13 eV.", "The remaining notes are on the crystal's structure and ground state.", "The crystal lies 95 meV per atom above another structure of this formula, one from the Materials Project in space group P2_12_12_1.", "In rougher runs, whose k-points may differ, another magnetic order lies only 3.0 meV per Cr above the one that is given, and has a gap in r²SCAN+U that is about 0.4 eV narrower."], "on_the_method": {"known_error": "We have no test on magnets or on bands as narrow as its holes', whose masses depend strongly on the functional and the U, and whose real carriers often hop as small polarons."}}, "run_times": {"this_property": ["r²SCAN+U single point with band energies, 5 runs (14 atoms, 192 k-points, spin-polarised): from 30 s (bands at 269 k-points) to 41 s (bands at 320 k-points) on 16 vCPUs (AMD EPYC), summing to 3.1 min.", "BoltzTraP2, band interpolation and Boltzmann transport (14 atoms, 6 bands, 656 irreducible k-points): 12 s on 4 vCPUs (AMD EPYC).", "Together these used 50 vCPU-minutes."]}}